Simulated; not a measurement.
{"formula": "YSc2In3Se6", "space_group": "C2/m", "property": "point defect", "of": {"defect": "Mg on Sc's site"}, "method": {"name": "HSE06 supercell at one k-point, with the atoms held where r²SCAN+rVV10 left them after a search in PBEsol, and corrected for its size", "program": "VASP 6.6.1, with our DFT code for the band gap and the permittivities, and pydefect 0.10.1 for the correction"}, "notes": ["Charges from +1 to −1 were calculated, in a supercell of 48 atoms whose images lie 11.2 Å apart. There, at one mean-value k-point, away from Γ, VASP relaxed eight defect structures with PBEsol, and then, with r²SCAN+rVV10, the best at each charge that the defect held. A relaxation stops, often at its first step in the second functional, once it is predicted to gain under 4 meV more in the first or 8 meV in the second, and that gain is counted. One that runs out of steps may have up to 50 meV left. The size correction (after Kumagai and Oba) uses a static permittivity of 30 to 54 by axis.", "Only the nearest neighbours are listed, so longer bonds may be left out.", "A shallow level's depth isn't the hybrid's own, since the model takes its mass and permittivity from the study in r²SCAN."], "caution": "Some of these results are doubtful; see the notes after them.", "structure": {"cell": {"a": 6.879, "b": 11.895, "c": 7.959, "beta": 106.67}, "sites": [["Y", "2a", 0, 0, 0], ["Sc", "4g", 0, 0.3332, 0], ["In", "2d", 0, 0.5, 0.5], ["In", "4h", 0, 0.1625, 0.5], ["Se", "4i", 0.2799, 0, 0.7994], ["Se", "8j", 0.2414, 0.1733, 0.2053]], "relaxed_in": "r²SCAN+rVV10", "starting_structure": "a calculated one from the Alexandria database"}, "values": {"host_band_gap_eV": 0.73, "stable_charges": [0, -1], "transition_levels": [{"charges": "0/-1", "above_valence_band_eV": 0.0, "below_conduction_band_eV": 0.73, "kind": "shallow acceptor"}]}, "ground_state": {"method": "r²SCAN+rVV10", "program": "our DFT code", "energy_above_hull_meV_per_atom": 40, "magnetic_order": "none"}, "notes_on_the_results": {"notes": ["VASP then ran HSE06 on two of the defect's structures and on the perfect cell, with the atoms held. Those are the states that were stable in r²SCAN or might become so, and the hybrid hasn't tested any other charge. The valence-band top is the perfect cell's highest level, moved by r²SCAN's step from its k-point to the true top, and the gap of 0.7 eV is HSE06's by our DFT code.", "As the Fermi level rises through the gap, the defect's charge goes from 0 to −1. (0/−1) is shallow: no deeper state of its hole was found, and a hydrogen-like model with a calculated band mass of 0.22 free-electron masses binds it by under 0.01 eV. No positive state was found to be stable in the gap.", "Counting from the valence-band top, the study from r²SCAN+rVV10's energies, in the same gap, has (0/−1) shallow, under 0.01 eV from the valence-band top by a hydrogen-like model.", "At a charge of −1, it has 6 Se at 2.75 to 2.78 Å, where Sc had 6 Se at 2.73 Å.", "In HSE06 some of the charge is in a band at a charge of 0, so that state is left out.", "These further numbers aren't settled. A state at a charge of 0 isn't counted, since some of the charge is in a band. If it is counted, then by HSE06's own states, at 0 and −1, (0/−1) lies 0.57 eV inside the valence band. The energy of so spread a hole depends on the cell. At its one k-point, the perfect crystal's highest filled level lies 0.74 eV below the valence-band top, and the hole gains up to 0.10 eV by exchange with itself.", "The remaining notes are on the crystal's structure and ground state.", "In r²SCAN+rVV10, a gap as narrow as this crystal's is often half the real one, or less."], "on_the_method": {"known_error": "Only two deep acceptors' levels were checked, which were 0.06 and 0.13 eV deeper than measured."}}, "run_times": {"this_property": ["Our DFT code, r²SCAN single point (12 atoms, 30 k-points): 13 s on 4 vCPUs (AMD EPYC).", "Our DFT code, r²SCAN single point (12 atoms, 160 k-points): 11 s on 16 vCPUs (AMD EPYC).", "Our DFT code, r²SCAN single point with band energies, 2 runs (12 atoms, 84 k-points): 10 s (bands at 36 k-points) and 17 s (bands at 135 k-points) on 16 vCPUs (AMD EPYC).", "Our DFT code, HSE06 single point with band energies (12 atoms, 48 k-points, bands at 4 k-points): 3.6 min on 16 vCPUs (AMD EPYC).", "Our DFT code, r²SCAN single point with band energies (12 atoms, 63 k-points, bands at 4 k-points): 14 s on 4 vCPUs (AMD EPYC).", "Our DFT code, r²SCAN DFPT Γ-point phonons, permittivity and Born charges with their ground state (12 atoms, 84 k-points, 525-point k-mesh for the density and further k-points of its own for the field's response): 5.2 min on 16 vCPUs (AMD EPYC).", "pydefect, finite-size charge corrections, 8 runs: 2 to 3 s each on 4 vCPUs (Intel Xeon), summing to 17 s.", "Its runs, timed or not, include those on the perfect crystal, and the semilocal search for the defect's structures."]}}